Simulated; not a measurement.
{"formula": "Pb3SnTe4", "space_group": "P4/mmm", "property": "point defect", "of": {"defect": "Sn vacancy"}, "method": {"name": "HSE06 supercell at one k-point, with the atoms held where r²SCAN+rVV10 left them after a search in PBEsol, and corrected for its size", "program": "VASP 6.6.1, with our DFT code for the band gap and the permittivities, and pydefect 0.10.1 for the correction", "known_error": "This sort of defect wasn't checked systematically, but donors' levels deeper than 0.1 eV were 0.3 eV from measured ones on average, and anion vacancies' 0.5 eV."}, "notes": ["At the higher charges, the vacancy's holes can bond the anions around it in many ways. So further starting structures brought those anions together, or moved one towards the empty site. The most promising new structures, if any, were also relaxed in r²SCAN+rVV10, and count where it finds them clearly lower. A still lower one isn't ruled out.", "A shallow level's depth isn't the hybrid's own, since the model takes its mass and permittivity from the study in r²SCAN.", "The remaining notes are on the crystal's structure and ground state.", "Without spin–orbit coupling, the gap in r²SCAN+rVV10 of a compound of Pb, Bi or Po can be far wider than the real one, as it is in PbTe and Bi₂Te₃.", "With spin–orbit coupling a gap in r²SCAN+rVV10 is usually too narrow, so it needn't be nearer the real one than the gap without."], "caution": "Some of these results are doubtful; see the notes after them.", "values": {"host_band_gap_eV": 0.65, "stable_charges": [0, -1, -2], "transition_levels": [{"charges": "0/-1", "above_valence_band_eV": 0.0, "below_conduction_band_eV": 0.65, "kind": "shallow acceptor"}, {"charges": "-1/-2", "above_valence_band_eV": 0.0, "below_conduction_band_eV": 0.65, "kind": "shallow acceptor"}]}, "structure": {"cell": {"a": 4.563, "c": 12.904}, "sites": [["Pb", "1a", 0, 0, 0], ["Pb", "2h", 0.5, 0.5, 0.2508], ["Sn", "1b", 0, 0, 0.5], ["Te", "1c", 0.5, 0.5, 0], ["Te", "1d", 0.5, 0.5, 0.5], ["Te", "2g", 0, 0, 0.2534]], "relaxed_in": "r²SCAN+rVV10", "starting_structure": "a calculated one from the Materials Project"}, "ground_state": {"method": "r²SCAN+rVV10", "program": "our DFT code", "energy_above_hull_meV_per_atom": 5, "magnetic_order": "none"}, "notes_on_the_results": {"notes": ["Charges from +2 to −4 were calculated, in a supercell of 48 atoms whose images lie 10.2 Å apart. There, at one mean-value k-point, away from Γ, VASP relaxed 27 defect structures with PBEsol, and then, with r²SCAN+rVV10, the best at each charge that the defect held. A relaxation stops, often at its first step in the second functional, once it is predicted to gain under 4 meV more in the first or 8 meV in the second, and that gain is counted. One that runs out of steps may have up to 50 meV left. The size correction (after Kumagai and Oba) uses a static permittivity taken as over 200. In our DFT code's perturbation theory with r²SCAN a polar vibration is imaginary, at 43i cm⁻¹, perhaps only for want of k-points, and that vibration is taken as real and very soft. That functional gives this crystal a direct gap of only 0.54 eV, so the permittivity is a rough one, from a coarse k-mesh that avoids the points of high symmetry.", "VASP then ran HSE06 on two of the defect's structures and on the perfect cell, with the atoms held. Those are the states that were stable in r²SCAN or might become so, and the hybrid hasn't tested any other charge. The valence-band top is the perfect cell's highest level, moved by r²SCAN's step from its k-point to the true top, and the gap of 0.6 eV is HSE06's by our DFT code. Spin–orbit coupling is left out, and may narrow that gap by up to about 1 eV.", "As the Fermi level rises through the gap, the defect's charge goes from 0 to −1, then −2. (0/−1) is shallow: no deeper state of its hole was found, and a hydrogen-like model with a calculated band mass of 0.12 free-electron masses binds it by under 0.01 eV. (−1/−2) is shallow: no deeper state of its hole was found, and a hydrogen-like model with a calculated band mass of 0.12 free-electron masses binds it by under 0.01 eV. No positive state was found to be stable in the gap.", "Counting from the valence-band top, the study from r²SCAN+rVV10's energies, in the same gap, has (0/−1) shallow, under 0.01 eV from the valence-band top by a hydrogen-like model; (−1/−2) shallow, under 0.01 eV from the valence-band top by a hydrogen-like model.", "At a charge of −2, its 6 nearest Te (at first 3.18 to 3.23 Å away) move by under 0.05 Å on average.", "In HSE06 some of the charge is in a band at a charge of −1, so that state is left out.", "These further numbers aren't settled. A state at a charge of −1 isn't counted, since some of the charge is in a band. If it is counted, then by HSE06's own states, at −1 and −2, (−1/−2) lies 0.06 eV inside the valence band. The energy of so spread a hole depends on the cell. At its one k-point, the perfect crystal's highest filled level lies 0.32 eV below the valence-band top, and the hole gains up to 0.08 eV by exchange with itself."]}, "run_times": {"this_property": ["Our DFT code, r²SCAN single point, 2 runs (8 atoms): 5 s (32 k-points) and 6 s (128 k-points) on 4 vCPUs (AMD EPYC).", "Our DFT code, r²SCAN single point with band energies, 3 runs (8 atoms): from 7 s (100 k-points, bands at 4 k-points) to 12 s (147 k-points, bands at 4 k-points) on 4 vCPUs (AMD EPYC), summing to 31 s.", "Our DFT code, HSE06 single point with band energies (8 atoms, 72 k-points, bands at 1 k-point): 80 s on 16 vCPUs (AMD EPYC).", "Our DFT code, r²SCAN DFPT permittivity and Born charges with their ground state (8 atoms, 36 k-points): 11 min on 4 vCPUs (Intel Xeon Platinum 8259CL).", "Our DFT code, r²SCAN DFPT Γ-point phonons with their ground state (8 atoms, 36 k-points): 23 min on 4 vCPUs (Intel Xeon Platinum 8488C).", "pydefect, finite-size charge corrections, 26 runs: 2 to 4 s each on 4 vCPUs, summing to 59 s.", "Its runs, timed or not, include those on the perfect crystal, and the semilocal search for the defect's structures."]}}